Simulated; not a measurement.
{"formula": "TlSeS2", "space_group": "P1", "property": "refractive index and optical absorption", "method": {"name": "r²SCAN+rVV10 by independent particles, moved to HSE06's gap, without excitons, local fields, phonons or spin–orbit coupling", "program": "dft", "known_error": "In our tests on 54 crystals with direct gaps over 1.2 eV, it missed the refractive index measured below the gap by 3% on average, while Abbe numbers were about a quarter too high, and absorption near the edge was often only half the measured."}, "notes": ["Local fields, which are strong in a molecule or a molecular ion, would lower the index most along its bonds, and can halve the birefringence. If p, d or f levels of Tl form a band edge, spin–orbit coupling mixes them, which can brighten a weak or forbidden transition, though not one that parity forbids, and can shrink the spread between polarisations.", "The onsets share the error of HSE06's gap. In our tests on 150 semiconductors to which it gave 1 to 4 eV, HSE06 missed the measured gap by 0.3 eV on average, and was up to about 1 eV too narrow in ionic ones.", "Coordinates of k are in the reciprocal axes of the conventional cell.", "The remaining notes are on the crystal's structure and ground state.", "Without spin–orbit coupling, a narrow gap in r²SCAN+rVV10 of a compound of Sb, Te, Hg or Tl can be too wide as well as too narrow."], "caution": "Some of these results are doubtful; see the notes after them.", "structure": {"cell": {"a": 5.847, "b": 6.327, "c": 6.887, "alpha": 88.32, "beta": 64.7, "gamma": 77.79}, "sites": [["Tl", "1a", 0, 0, 0], ["Tl", "1a", 0.4476, 0.4327, 0.3764], ["Se", "1a", 0.0538, 0.5473, 0.1681], ["Se", "1a", 0.6244, 0.8063, 0.8377], ["S", "1a", 0.3147, 0.915, 0.5013], ["S", "1a", 0.3651, 0.3594, 0.8702], ["S", "1a", 0.661, 0.8983, 0.5135], ["S", "1a", 0.7074, 0.4423, 0.8284]], "relaxed_in": "r²SCAN+rVV10", "starting_structure": "a calculated one from the Alexandria database"}, "values": {"refractive_index_at_long_wavelengths": 2.74, "electronic_permittivity": 7.53, "refractive_index_at_589_nm": 3.58, "refractive_index_at_589_nm_by_polarisation": {"at 12° from a": 3.1, "at 37° from c": 3.4, "at 28° from b": 4.18}, "birefringence_at_long_wavelengths": 0.255, "birefringence_at_589_nm": 1.078, "abbe_number": null, "onset_of_direct_absorption_at_1_per_μm_eV": 1.95, "onset_above_band_gap_eV": 0.63, "onset_of_direct_absorption_at_10_per_μm_eV": 2.08, "direct_absorption_at_589_nm_per_μm": 11, "efficiency_of_an_ideal_solar_cell_0.5_μm_thick_by_direct_absorption_percent": 15.6}, "ground_state": {"method": "r²SCAN+rVV10", "program": "dft", "energy_above_hull_meV_per_atom": 71, "magnetic_order": "none"}, "notes_on_the_results": {"notes": ["Every transition is moved up by 0.54 eV, which makes the least direct gap 1.82 eV, as in HSE06. The band gap in HSE06 is 1.32 eV, and without phonons nothing is absorbed between the two.", "The transition across r²SCAN+rVV10's least direct gap, at the zone-boundary point k = (0, 0.5, −0.5), is weak: its Kane energy 2|p|²/m is 0.25 eV, as a mean over polarisations. The first transition at that point whose mean Kane energy is 1 eV or more lies 2.76 eV higher.", "Some polarisation reaches 1 per μm at 1.85 eV, and at 1.99 eV all of them do, a spread of 0.14 eV. The first polarisation lies at 33° from c and the last at 14° from a, 77° apart.", "Up to 9 eV, the mean ε₂, smoothed by 0.1 eV, has peaks of 5.5 at 2.3 eV, 6.9 at 3.4 eV, 7.1 at 4.8 eV and 7.1 at 6.2 eV.", "Light of 589 nm lies above the direct gap, so the index there is the real part of a complex one, which we haven't tested and which can change fast with the wavelength. The mean index doesn't rise from 656 nm to 486, where it is 3.30 and 2.90, so it has no Abbe number.", "Sunlight (AM1.5G) offers 35.5 mA/cm² above the band gap of 1.32 eV, of which a film 500 nm thick on a mirror, with no reflection at its front, absorbs 16.9 by direct transitions. With only the radiative loss of a perfect absorber with that gap, a film's efficiency would be 15.6%. With so indirect a gap a real film also absorbs with a phonon's help, as silicon does, and could be far more efficient.", "Spin–orbit coupling, which is left out, narrows the least direct gap by 0.06 eV, and may move the onsets by as much.", "The remaining notes are on the crystal's structure and ground state.", "The crystal's strongest bonds, judged by their lengths, formed layers before its relaxation, and now form a three-dimensional network."]}, "run_times": {"this_property": ["HSE06 single point with band energies (8 atoms, 80 k-points, bands at 7 k-points): 21 s on 16 vCPUs (AMD EPYC 9R45).", "r²SCAN+rVV10 single point with independent-particle optics (8 atoms, 168 k-points, 82 bands, k·p interpolation between the k-points): 47 s on 16 vCPUs (Intel Xeon).", "r²SCAN+rVV10 single point with independent-particle optics (8 atoms, 168 k-points, 1 k-point for the optics, 13 empty bands): 25 s on 16 vCPUs (Intel Xeon).", "Together these used 25 vCPU-minutes."]}}